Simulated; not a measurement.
{"subject": "A step of wet etching: the Ti–O bond of Ti(OH)₃–OTi(OH)₃, attacked in water by HF, with 2 further water molecules", "context": "The cluster is a free molecule that stands for one site of TiO₂, with no lattice to hold it. A metal starts with at most four neighbours here, fewer than it has in many solids, and so may react far more easily than its film. Its levels include its uptake of water, which is taken to be fast, so they aren't like for like with a nonmetal's. It can take up only the case's own few waters, which it shares with any second metal, so it may still have too few. The etchant is met in dilute HF. Clusters and etchants are crossed systematically, so this needn't be a workable etch, and one step's rate isn't a film's etch rate.", "cluster_smiles": "[OH][Ti]([OH])([OH])[O:2][Ti:1]([OH])([OH])[OH]", "etchant_smiles": "[FH:3]", "numbered_atoms": "1 is the centre, 2 leaves it, and 3 or an atom like it attacks. Protons on N, O, S and halogens are free to move, so the names are of the starting forms.", "total_charge": 0, "method": {"search": "A learned potential (OrbMol-v2), with a correction for the solvent that we fitted to DFT, searched at random for the complexes, intermediates and saddles, with protons passing directly or by way of the other molecules. It kept only paths on which the named etchant breaks the named bond, though a water may bind the centre too, and which leave the cluster's other bonds whole. So an attack by another of the molecules, on another bond or on a capping group may be faster. It also left out structures with a further bridge to a metal, which can be much lower. Most of that search ran on a quicker network that we taught to copy the potential, which then refined the lowest. A second search tried more of the waters on each metal, and other ways of sharing them and their protons, at the minima and saddles of the likelier paths, and a third did so again at those that then seemed to decide the barrier. DFT converged those that seemed clearly lower, and ωB97M-V chose among them. B3LYP-D4 binds each of a metal's ligands about 10 kJ/mol more weakly than ωB97M-V. That, and its liking for H₃O⁺, were then allowed for in choosing those forms, the paths and the side wells. All structures are closed shells, so no path by way of radicals, or of the solid's own electrons and holes, was searched.", "structures_and_vibrations": "B3LYP-D4 in PySCF, in a C-PCM continuum of water with SMD's radii (but at least 2 Å for metals), then converged the lowest candidates, followed each saddle downhill to both its ends by relaxations in short steps, and gave the vibrations, by differences of its forces. Its basis is def2-SVP on H to F, and def2-TZVP on heavier atoms without the main groups' f functions, with diffuse functions on N, chalcogens and halogens. Every structure, vibration and energy here is from DFT or beyond. ", "energies": "Final energies are single points by PySCF, in the def2-TZVPD basis with density fitting, in SMD's continuum of water at 25 °C, with SMD18's radii for Br and I and at least 2 Å for each metal. Elements past Kr have def2's scalar-relativistic core potentials, and there is no other relativity, no spin–orbit coupling and no counterpoise correction. The second continuum is C-PCM, with 1.2 times the van der Waals radii (1.32 Å for H, and at least 2.4 Å for metals) and no surface tensions. The values in a vacuum are on the same structures. There most ions with two or more negative charges don't bind their last electrons, which only the basis holds in. CCSD(T) is a composite estimate of its basis limit in a vacuum, with ωB97M-V's solvation energy added: Hartree–Fock in quadruple zeta, MP2's correlation extrapolated from triple and quadruple zeta (both by PySCF), and Psi4's DLPNO-CCSD(T) less its local MP2 in triple zeta, with its normal cut-offs, but for a tight one on pairs and looser ones on triples. The bases are jun-cc-pV(n+d)Z for H, B to F and Al to Cl, cc-pwCVnZ for the d block, and aug-cc-pwCVnZ less its highest diffuse shell for the heavier p block, with core potentials from Cu on. The d block's outer cores and the heavier p block's d shells are correlated, and other cores are frozen. On 14 small reactions of ours, the local approximation was 0.014 eV (0.6% of their mean size) from canonical CCSD(T) on average, and at most 0.04 eV (3%), and bound every complex a little too weakly. ωB97M-V was repeated in def2-QZVPPD, as a check of the basis. Psi4 repeated ωB97M-V as a second code, with PCMSolver's IEF-PCM on the same spheres, in the median of five tilings. It began from PySCF's orbitals in a small basis, and took from PySCF SMD's surface tensions and any core potentials' integrals.", "charges_and_bond_orders": "Charges, Wiberg's bond orders (both in intrinsic atomic orbitals) and frontier levels are ωB97M-V's in SMD. Atoms are numbered by their lines in that point's own structure, and angles are in degrees.", "free_energies": "A free energy adds to each method's energy the zero-point and thermal terms of a rigid rotor and harmonic oscillator, with Grimme's free-rotor entropy for soft modes, at 1 mol/L. Each state is the lowest arrangement that was found for it, with no symmetry number or entropy of conformers, so values are for one bond. Changes of conformer and of hydrogen bonds, the moves of protons away from an intermediate's centre or within the reactants' and products' complexes, and a metal's uptake of water are all taken to be fast.", "barriers_and_rates": "The barrier is the largest rise in free energy along the path, from the separate reactants, their complex, or any intermediate that is reached before that rise's top. B3LYP-D4, with estimated thermal terms, judges which minima off the path are so reached. But where such a minimum seemed deep enough to raise the barrier, and its way in lay within about 30 kJ/mol of that top, ωB97M-V at 25 °C settles it for all methods. Every method's barrier is along the path that is lowest by ωB97M-V, which needn't be its own lowest. Rates are Eyring's, with no tunnelling or recrossing. The continuum is that of pure water at 25 °C at every temperature, which is a rough stand-in for a hot or concentrated bath, and its own entropy is counted in the energy. Bringing molecules together costs a gas's entropy here, so a barrier from the separate reactants probably grows too fast with temperature, by roughly 15 kJ/mol in 100 K, and these rates give no reliable activation energy."}, "known_errors": "These calculations missed their check against measurements, in every method. On 31 measured rates of molecules in water, ωB97M-V's barriers are 13 kJ/mol (17%) off on average, which is over a hundredfold in rate. It orders 49 of 53 clearly different pairs of molecules' rates rightly, but its differences are about as far off as the measured ones are large. Against 19 etch rates of Si, Ge and their compounds, each taken as one site's barrier, it's 27 kJ/mol (30%) off, and orders only 16 of 21 clear pairs rightly, so it doesn't predict selectivities. Its 22 activation energies are 30 kJ/mol (51%) too low on average. No molecule tested an oxidation, fluoride's attack on Si, or any bond of Si or Ge but Si–O, and nothing tested HfO₂, ZrO₂, a low-k film or any III–V compound but AlN. For metals, ωB97M-V's barriers are 15 kJ/mol (29%) too low on average for eight exchanges on dissolved Al and Ga. Against nine etch rates of metals' oxides they are 44 (54%) too low, and order only 8 of 14 clear pairs rightly. In our own tests, three new searches in place of the one, with an earlier and less thorough way of following them up, moved 102 barriers by 4 kJ/mol (6%) on average, 13 of them by over 10, and by at most 26. Converging and vibrating the structures again in a triple-zeta basis on every atom moved 21 smaller cases' barriers by 1.2 kJ/mol (1.4%) on average, and by at most 4. The forces leave out the grid's response. Adding it, on a finer grid, moved 34 structures' free energies by 0.3 kJ/mol on average (0.4% of a typical barrier), and by at most 3.", "separate_reactants": {"about": "The zero of every level is the cluster alone at 1 mol/L, and the etchant together with its waters at 1 mol/L, each in the continuum. Its metal has taken up no more water there, so the other levels include any that it then binds.", "cluster": {"centre": "Ti6", "centre's_charge": 1.53, "centre's_neighbours": [{"atoms": "Ti6–O5", "group": "O(Ti), which leaves", "length_ang": 1.803, "bond_order": 0.99, "charge": -0.75, "hydrogen_bonds_accepted": 0}, {"atoms": "Ti6–O7", "group": "OH", "length_ang": 1.813, "bond_order": 0.99, "charge": -0.79, "hydrogen_bonds_accepted": 0, "angle_from_the_leaving_atom": 113}, {"atoms": "Ti6–O8", "group": "OH", "length_ang": 1.843, "bond_order": 0.87, "charge": -0.8, "hydrogen_bonds_accepted": 1, "angle_from_the_leaving_atom": 102}, {"atoms": "Ti6–O9", "group": "OH", "length_ang": 1.822, "bond_order": 0.96, "charge": -0.8, "hydrogen_bonds_accepted": 0, "angle_from_the_leaving_atom": 112}], "highest_filled_eV": -11.124, "lowest_empty_eV": 0.459}, "etchant_with_its_waters": {"molecules": "HF + 2 H₂O", "highest_filled_eV": -11.916}}, "mechanism": "binding first: the metal takes a new group, beside its waters or in place of one, and the bond breaks afterwards", "lowest_path_found": [{"point": "the reactants' complex", "molecules": "Ti₂H₁₁O₉⁺ + F⁻", "free_energy_at_25_C_kJ_per_mol": {"ωB97M-V": 0.6, "PBE0-D3(BJ)": 10.2, "r²SCAN-D4": -4.8, "LC-ωPBE-D3(BJ)": 5.8, "ωB97M-V in C-PCM": 2.6}, "energy_without_thermal_terms_by_ωB97M-V_kJ_per_mol": -72.3, "centre": "Ti6", "centre's_charge": 1.48, "centre's_neighbours": [{"atoms": "Ti6–O5", "group": "O(Ti), which leaves", "length_ang": 1.796, "bond_order": 1.05, "charge": -0.71, "hydrogen_bonds_accepted": 0}, {"atoms": "Ti6–O7", "group": "OH", "length_ang": 1.828, "bond_order": 0.99, "charge": -0.77, "hydrogen_bonds_accepted": 0, "angle_from_the_leaving_atom": 103}, {"atoms": "Ti6–O8", "group": "OH₂", "length_ang": 2.169, "bond_order": 0.31, "charge": -0.73, "hydrogen_bonds_accepted": 0, "angle_from_the_leaving_atom": 88}, {"atoms": "Ti6–O9", "group": "OH", "length_ang": 1.833, "bond_order": 0.97, "charge": -0.78, "hydrogen_bonds_accepted": 0, "angle_from_the_leaving_atom": 104}, {"atoms": "Ti6–O11", "group": "OH₂", "length_ang": 2.24, "bond_order": 0.24, "charge": -0.72, "hydrogen_bonds_accepted": 0, "angle_from_the_leaving_atom": 163}, {"atoms": "Ti6–O12", "group": "OH₂", "length_ang": 2.203, "bond_order": 0.28, "charge": -0.74, "hydrogen_bonds_accepted": 0, "angle_from_the_leaving_atom": 87}]}, {"point": "saddle 1", "what": "Between the two ends of its descents, Ti6–F10 forms.", "unstable_mode_per_cm": "122i", "that_mode_mostly_changes": ["Ti6–F10"], "free_energy_at_25_C_kJ_per_mol": {"ωB97M-V": 17.1, "PBE0-D3(BJ)": 29.7, "r²SCAN-D4": 10.5, "LC-ωPBE-D3(BJ)": 24.4, "ωB97M-V in C-PCM": 15.3}, "energy_without_thermal_terms_by_ωB97M-V_kJ_per_mol": -58.1, "centre": "Ti6", "centre's_charge": 1.52, "centre's_neighbours": [{"atoms": "Ti6–O5", "group": "O(Ti), which leaves", "length_ang": 1.806, "bond_order": 0.95, "charge": -0.72, "hydrogen_bonds_accepted": 0}, {"atoms": "Ti6–O7", "group": "OH", "length_ang": 1.81, "bond_order": 1.03, "charge": -0.77, "hydrogen_bonds_accepted": 0, "angle_from_the_leaving_atom": 108}, {"atoms": "Ti6–O8", "group": "OH", "length_ang": 1.865, "bond_order": 0.8, "charge": -0.82, "hydrogen_bonds_accepted": 1, "angle_from_the_leaving_atom": 106}, {"atoms": "Ti6–O9", "group": "OH", "length_ang": 1.83, "bond_order": 0.95, "charge": -0.83, "hydrogen_bonds_accepted": 0, "angle_from_the_leaving_atom": 115}, {"atoms": "Ti6–F10", "group": "F", "length_ang": 2.777, "bond_order": 0.07, "charge": -0.71, "hydrogen_bonds_accepted": 2, "angle_from_the_leaving_atom": 80}]}, {"point": "intermediate 1", "what": "an intermediate with the bond whole, and a new group other than water on the metal", "molecules": "Ti₂H₉O₈F + H₂O", "free_energy_at_25_C_kJ_per_mol": {"ωB97M-V": -35.8, "PBE0-D3(BJ)": -24.0, "r²SCAN-D4": -37.5, "LC-ωPBE-D3(BJ)": -28.6, "ωB97M-V in C-PCM": -40.6}, "energy_without_thermal_terms_by_ωB97M-V_kJ_per_mol": -105.2, "centre": "Ti6", "centre's_charge": 1.52, "centre's_neighbours": [{"atoms": "Ti6–O5", "group": "O(Ti), which leaves", "length_ang": 1.893, "bond_order": 0.74, "charge": -0.73, "hydrogen_bonds_accepted": 0}, {"atoms": "Ti6–O7", "group": "OH", "length_ang": 1.844, "bond_order": 0.94, "charge": -0.8, "hydrogen_bonds_accepted": 0, "angle_from_the_leaving_atom": 95}, {"atoms": "Ti6–O8", "group": "OH", "length_ang": 1.847, "bond_order": 0.93, "charge": -0.8, "hydrogen_bonds_accepted": 0, "angle_from_the_leaving_atom": 97}, {"atoms": "Ti6–F10", "group": "F", "length_ang": 1.856, "bond_order": 0.68, "charge": -0.56, "hydrogen_bonds_accepted": 0, "angle_from_the_leaving_atom": 163}, {"atoms": "Ti6–O11", "group": "OH₂", "length_ang": 2.198, "bond_order": 0.27, "charge": -0.74, "hydrogen_bonds_accepted": 0, "angle_from_the_leaving_atom": 83}, {"atoms": "Ti6–O12", "group": "OH₂", "length_ang": 2.274, "bond_order": 0.23, "charge": -0.74, "hydrogen_bonds_accepted": 0, "angle_from_the_leaving_atom": 86}]}, {"point": "saddle 2", "what": "Between the two ends of its descents, Ti6–O5 breaks.", "unstable_mode_per_cm": "65i", "that_mode_mostly_changes": ["O5–Ti6"], "free_energy_at_25_C_kJ_per_mol": {"ωB97M-V": 17.0, "PBE0-D3(BJ)": 33.6, "r²SCAN-D4": 19.7, "LC-ωPBE-D3(BJ)": 17.5, "ωB97M-V in C-PCM": 21.2}, "energy_without_thermal_terms_by_ωB97M-V_kJ_per_mol": -69.3, "centre": "Ti6", "centre's_charge": 1.43, "centre's_neighbours": [{"atoms": "Ti6–O5", "group": "O(Ti), which leaves", "length_ang": 2.847, "bond_order": 0.07, "charge": -0.73, "hydrogen_bonds_accepted": 1}, {"atoms": "Ti6–O7", "group": "O", "length_ang": 1.646, "bond_order": 1.91, "charge": -0.7, "hydrogen_bonds_accepted": 0, "angle_from_the_leaving_atom": 166}, {"atoms": "Ti6–O8", "group": "OH₂", "length_ang": 2.167, "bond_order": 0.3, "charge": -0.72, "hydrogen_bonds_accepted": 0, "angle_from_the_leaving_atom": 61}, {"atoms": "Ti6–O9", "group": "OH₂", "length_ang": 2.144, "bond_order": 0.32, "charge": -0.74, "hydrogen_bonds_accepted": 0, "angle_from_the_leaving_atom": 80}, {"atoms": "Ti6–F10", "group": "F", "length_ang": 1.868, "bond_order": 0.64, "charge": -0.59, "hydrogen_bonds_accepted": 0, "angle_from_the_leaving_atom": 78}, {"atoms": "Ti6–O12", "group": "OH", "length_ang": 1.915, "bond_order": 0.7, "charge": -0.82, "hydrogen_bonds_accepted": 1, "angle_from_the_leaving_atom": 86}]}, {"point": "the products' complex", "molecules": "TiH₈O₅F⁺ + TiH₃O₄⁻", "free_energy_at_25_C_kJ_per_mol": {"ωB97M-V": -1.2, "PBE0-D3(BJ)": 10.6, "r²SCAN-D4": -2.1, "LC-ωPBE-D3(BJ)": 0.5, "ωB97M-V in C-PCM": -0.7}, "energy_without_thermal_terms_by_ωB97M-V_kJ_per_mol": -76.6, "centre": "Ti6", "centre's_charge": 1.52, "centre's_neighbours": [{"atoms": "Ti6–O5", "group": "OH(Ti), which leaves", "length_ang": 4.038, "bond_order": 0, "charge": -0.84, "hydrogen_bonds_accepted": 1}, {"atoms": "Ti6–O3", "group": "OH₂", "length_ang": 2.277, "bond_order": 0.22, "charge": -0.72, "hydrogen_bonds_accepted": 0}, {"atoms": "Ti6–O7", "group": "OH", "length_ang": 1.754, "bond_order": 1.26, "charge": -0.68, "hydrogen_bonds_accepted": 0}, {"atoms": "Ti6–O8", "group": "OH₂", "length_ang": 2.139, "bond_order": 0.33, "charge": -0.73, "hydrogen_bonds_accepted": 0}, {"atoms": "Ti6–O9", "group": "OH", "length_ang": 1.838, "bond_order": 0.97, "charge": -0.78, "hydrogen_bonds_accepted": 0}, {"atoms": "Ti6–F10", "group": "F", "length_ang": 1.835, "bond_order": 0.73, "charge": -0.54, "hydrogen_bonds_accepted": 0}, {"atoms": "Ti6–O11", "group": "OH₂", "length_ang": 2.125, "bond_order": 0.34, "charge": -0.72, "hydrogen_bonds_accepted": 0}]}], "barrier": {"at_25_C_kJ_per_mol": {"ωB97M-V": 52.9, "PBE0-D3(BJ)": 57.7, "r²SCAN-D4": 57.1, "LC-ωPBE-D3(BJ)": 46.1, "ωB97M-V in C-PCM": 61.8}, "range_over_the_methods_kJ_per_mol": 15.7, "that_range_as_percent_of_ωB97M-V's_barrier": 30, "by_ωB97M-V_it_runs": "from intermediate 1 to saddle 2", "its_parts_by_ωB97M-V_kJ_per_mol": {"energy_in_a_vacuum": 107.1, "the_continuum": -71.2, "zero_point_energy": 9.6, "thermal_enthalpy": -6.1, "minus_T_times_entropy": 13.5}, "the_same_rise_by_the_structures'_B3LYP-D4_kJ_per_mol": 50.4, "the_same_rise_in_repeats_kJ_per_mol": {"ωB97M-V/def2-QZVPPD": 54.0, "ωB97M-V by Psi4": 52.6}}, "rates": [{"celsius": 25, "barrier_by_ωB97M-V_kJ_per_mol": 52.9, "log10_of_the_rate_per_second_with_1_mol_per_L_of_etchant": {"ωB97M-V": 3.5, "PBE0-D3(BJ)": 2.7, "r²SCAN-D4": 2.8, "LC-ωPBE-D3(BJ)": 4.7, "ωB97M-V in C-PCM": 2.0}}, {"celsius": 80, "barrier_by_ωB97M-V_kJ_per_mol": 55.0, "log10_of_the_rate_per_second_with_1_mol_per_L_of_etchant": {"ωB97M-V": 4.7, "PBE0-D3(BJ)": 4.0, "r²SCAN-D4": 4.1, "LC-ωPBE-D3(BJ)": 5.7, "ωB97M-V in C-PCM": 3.4}}], "other_minima": [{"point": "intermediate 2", "what": "an intermediate with the bond whole, and a new group other than water on the metal", "molecules": "Ti₂H₁₁O₉F", "free_energy_at_25_C_kJ_per_mol": {"ωB97M-V": -29.0, "PBE0-D3(BJ)": -9.7, "r²SCAN-D4": -29.5, "LC-ωPBE-D3(BJ)": -19.9, "ωB97M-V in C-PCM": -40.8}, "energy_without_thermal_terms_by_ωB97M-V_kJ_per_mol": -98.1, "centre": "Ti6", "centre's_charge": 1.54, "centre's_neighbours": [{"atoms": "Ti6–O5", "group": "OH(Ti), which leaves", "length_ang": 2.007, "bond_order": 0.51, "charge": -0.82, "hydrogen_bonds_accepted": 0}, {"atoms": "Ti6–O7", "group": "OH", "length_ang": 1.821, "bond_order": 1.02, "charge": -0.76, "hydrogen_bonds_accepted": 0, "angle_from_the_leaving_atom": 96}, {"atoms": "Ti6–O8", "group": "OH", "length_ang": 1.82, "bond_order": 1.02, "charge": -0.76, "hydrogen_bonds_accepted": 0, "angle_from_the_leaving_atom": 96}, {"atoms": "Ti6–O9", "group": "OH₂", "length_ang": 2.181, "bond_order": 0.3, "charge": -0.73, "hydrogen_bonds_accepted": 0, "angle_from_the_leaving_atom": 81}, {"atoms": "Ti6–F10", "group": "F", "length_ang": 1.854, "bond_order": 0.69, "charge": -0.56, "hydrogen_bonds_accepted": 0, "angle_from_the_leaving_atom": 157}, {"atoms": "Ti6–O12", "group": "OH₂", "length_ang": 2.189, "bond_order": 0.29, "charge": -0.73, "hydrogen_bonds_accepted": 0, "angle_from_the_leaving_atom": 81}]}], "ways_into_side_wells": [{"from": "intermediate 1", "to": "intermediate 2", "point": "saddle 3", "what": "Between the two ends of its descents, H21 moves from O11 to O5.", "unstable_mode_per_cm": "620i", "that_mode_mostly_changes": ["O5–H21", "O11–H21"], "free_energy_at_25_C_kJ_per_mol": {"ωB97M-V": 19.8, "PBE0-D3(BJ)": 18.2, "r²SCAN-D4": 6.7, "LC-ωPBE-D3(BJ)": 16.2, "ωB97M-V in C-PCM": 33.9}, "energy_without_thermal_terms_by_ωB97M-V_kJ_per_mol": -47.7, "centre": "Ti6", "centre's_charge": 1.46, "centre's_neighbours": [{"atoms": "Ti6–O5", "group": "O(Ti), which leaves", "length_ang": 2.004, "bond_order": 0.49, "charge": -0.81, "hydrogen_bonds_accepted": 1}, {"atoms": "Ti6–O7", "group": "O", "length_ang": 1.664, "bond_order": 1.76, "charge": -0.73, "hydrogen_bonds_accepted": 1, "angle_from_the_leaving_atom": 107}, {"atoms": "Ti6–O8", "group": "OH₂", "length_ang": 2.22, "bond_order": 0.26, "charge": -0.71, "hydrogen_bonds_accepted": 0, "angle_from_the_leaving_atom": 78}, {"atoms": "Ti6–O9", "group": "OH", "length_ang": 1.912, "bond_order": 0.73, "charge": -0.83, "hydrogen_bonds_accepted": 1, "angle_from_the_leaving_atom": 92}, {"atoms": "Ti6–F10", "group": "F", "length_ang": 1.871, "bond_order": 0.63, "charge": -0.6, "hydrogen_bonds_accepted": 0, "angle_from_the_leaving_atom": 141}], "other_changing_bonds": [{"atoms": "O5–H21", "length_ang": 1.266, "bond_order": 0.36}, {"atoms": "O11–H21", "length_ang": 1.161, "bond_order": 0.46}]}], "net_reaction": {"about": "That bond's reaction with the neutral reagent, between separate molecules in the continuum with no explicit water, each at 1 mol/L but for water, which is pure. Against eight measured equilibria, ωB97M-V's net reactions are 28 kJ/mol (109%) too favourable for the four in which HF replaces a borate's OH, and 6 (47%) off on average for the rest. Against the NBS tables (Wagman et al., J. Phys. Chem. Ref. Data 11, Suppl. 2, 1982), ωB97M-V in SMD hydrates a lone HF 14 kJ/mol (43%) too weakly, and a water 4 kJ/mol (16%) too strongly, which by itself makes the side with HF too high.", "smiles": "F + [OH][Ti]([OH])([OH])[O][Ti]([OH])([OH])[OH] >> [OH][Ti]([OH])([OH])[F] + [OH][Ti]([OH])([OH])[OH]", "free_energy_at_25_C_kJ_per_mol": {"ωB97M-V": -37.7, "PBE0-D3(BJ)": -33.2, "r²SCAN-D4": -36.6, "LC-ωPBE-D3(BJ)": -39.4, "CCSD(T)": -19.1, "ωB97M-V in C-PCM": -35.1}, "energy_without_thermal_terms_by_ωB97M-V_kJ_per_mol": -18.0}, "other_saddles_or_held_points": {"about": "These are the structures' own B3LYP-D4 energies, with no thermal terms, above the reactants' complex. None is on the paths above.", "list": [{"between": ["the products' complex", "intermediate 2"], "is_a_saddle": true, "energy_kJ_per_mol": -1.4, "changing_bonds_ang": ["O–Ti 2.92"]}, {"between": ["the reactants' complex", "an intermediate with the bond whole, and a new group other than water on the metal"], "is_a_saddle": true, "energy_kJ_per_mol": 13.4, "changing_bonds_ang": ["Ti–F 2.90"]}, {"between": ["intermediate 2", "an intermediate with the bond whole, and a new group other than water on the metal"], "is_a_saddle": true, "energy_kJ_per_mol": 28.3, "changing_bonds_ang": ["O–H 1.39", "F–H 1.55", "O–H 1.08"]}]}, "starts_in_the_search": 10215, "series": ["M(OH)₃–OM(OH)₃, in which what changes is the element M", "Ti(OH)₃–OTi(OH)₃ with each etchant"], "structures_ang": {"the separate cluster": ["O -1.790 0.089 1.139", "Ti -1.067 1.429 0.166", "O -0.587 2.858 1.194", "O -2.197 2.038 -1.131", "O 0.405 0.627 -0.563", "Ti 1.207 -0.985 -0.468", "O 2.856 -0.917 0.282", "O 0.030 -1.947 0.574", "O 1.415 -1.752 -2.107", "H -1.312 -0.775 1.121", "H -0.229 2.789 2.094", "H -2.827 1.477 -1.610", "H 3.134 -0.312 0.989", "H 0.258 -2.747 1.076", "H 0.703 -1.872 -2.757"], "the reactants' complex": ["O -2.714 0.898 -0.168", "Ti -2.002 0.113 -1.596", "O -3.035 -1.284 -2.185", "O -1.813 1.287 -2.994", "O -0.353 -0.512 -1.119", "Ti 1.143 -0.564 -0.126", "O 2.414 0.060 -1.282", "O 0.731 1.473 0.494", "O 1.588 -2.342 -0.092", "F -1.353 1.262 1.928", "O 2.614 -0.341 1.548", "O -0.145 -0.971 1.615", "H -2.227 1.075 0.704", "H -3.722 -1.703 -1.642", "H -1.798 2.251 -2.887", "H 2.234 0.739 -1.952", "H -0.071 1.550 1.099", "H 1.024 -3.016 0.319", "H 0.342 -1.227 2.413", "H 3.122 0.486 1.587", "H 3.271 -1.055 1.574", "H -0.695 -0.170 1.867", "H 1.446 1.990 0.897"], "saddle 1": ["O -2.660 0.176 -0.464", "Ti -1.141 -0.564 0.236", "O -1.825 -1.201 1.804", "O 0.559 -1.794 0.421", "O -0.199 0.884 0.832", "Ti 1.182 2.000 0.497", "O 0.592 3.701 0.677", "O 1.610 1.741 -1.299", "O 2.584 1.876 1.667", "F 2.536 -0.425 0.541", "O -0.172 -0.262 -1.723", "O -1.743 -2.379 -0.876", "H -2.899 0.248 -1.401", "H -1.287 -1.427 2.579", "H 1.452 -1.222 0.489", "H -0.320 4.009 0.549", "H 1.506 2.468 -1.934", "H 2.902 0.949 1.529", "H 0.542 -2.389 1.186", "H 0.230 -1.051 -2.119", "H 0.534 0.438 -1.713", "H -1.289 -3.200 -0.623", "H -2.693 -2.577 -0.855"], "intermediate 1": ["O 2.271 0.217 1.085", "Ti 0.614 0.892 1.568", "O 0.417 2.636 0.974", "O 0.384 0.793 3.367", "O -0.528 -0.094 0.661", "Ti -0.809 -1.420 -0.662", "O -2.522 -0.873 -1.070", "O -1.106 -2.835 0.488", "O -0.544 2.634 -1.573", "F -0.607 -2.503 -2.156", "O 0.090 0.084 -1.989", "O 1.415 -1.850 -0.465", "H 3.040 0.185 1.676", "H 0.790 3.409 1.427", "H -0.232 2.751 -0.641", "H 1.575 -2.707 -0.041", "H -1.140 -2.690 1.447", "H -1.505 2.760 -1.535", "H -3.059 -1.364 -1.713", "H 0.001 -0.103 -2.936", "H -0.240 0.221 3.842", "H -0.180 1.040 -1.859", "H 1.875 -1.182 0.103"], "saddle 2": ["O 1.303 -1.178 1.387", "Ti 0.138 0.572 1.463", "O 1.331 1.321 0.176", "O 0.019 0.365 3.321", "O -1.182 0.024 0.599", "Ti -0.673 -1.405 -1.811", "O -0.578 -1.923 -3.370", "O -2.107 0.220 -1.829", "O 0.630 0.275 -2.089", "F -2.091 -2.374 -1.077", "O -0.542 2.598 1.818", "O 0.711 -2.302 -0.839", "H 1.136 -1.684 0.513", "H 2.233 1.610 0.380", "H 1.403 0.073 -2.638", "H 1.434 -2.732 -1.319", "H -1.853 1.001 -2.347", "H 0.982 0.713 -1.247", "H -2.005 0.472 -0.874", "H -0.223 3.298 1.226", "H -0.741 -0.079 3.726", "H -0.461 2.939 2.724", "H 1.135 -1.803 2.110"], "the products' complex": ["O -0.917 -0.254 -2.551", "Ti -0.861 1.598 -2.158", "O 1.704 -2.111 1.567", "O 0.835 1.899 -1.375", "O -2.135 1.883 -0.783", "Ti -0.225 -0.909 1.421", "O -1.609 0.069 0.972", "O 1.242 0.513 0.787", "O 0.074 -0.345 3.145", "F -1.007 -2.526 1.800", "O 0.076 -1.597 -0.567", "O -1.128 2.541 -3.500", "H -1.015 -0.650 -3.429", "H 2.507 -1.572 1.659", "H 1.507 2.519 -1.692", "H -1.901 0.802 0.332", "H 1.737 -2.758 2.290", "H 0.813 -0.693 3.671", "H 0.966 -1.900 -0.801", "H 1.115 1.051 -0.062", "H -0.304 -1.110 -1.370", "H -2.950 2.402 -0.837", "H 1.476 1.149 1.482"], "intermediate 2": ["O 0.307 3.541 -0.347", "Ti 0.540 1.795 0.132", "O 2.042 2.041 1.184", "O 0.694 1.173 -1.648", "O 0.784 -0.240 0.614", "Ti -0.038 -2.048 0.324", "O -0.126 -2.504 2.085", "O 1.527 -2.892 -0.068", "O -0.146 -1.288 -1.717", "F -1.234 -3.281 -0.376", "O -1.141 1.588 0.970", "O -1.875 -0.886 0.576", "H 2.464 2.915 1.206", "H -1.705 0.093 0.731", "H 0.538 1.799 -2.371", "H -1.008 -1.364 -2.154", "H -0.806 -2.223 2.717", "H 0.144 -0.328 -1.802", "H 1.980 -2.892 -0.925", "H -1.773 2.320 0.901", "H 1.600 -0.333 1.132", "H -0.263 3.962 -1.008", "H -2.507 -0.946 -0.156"], "saddle 3": ["O 1.493 3.046 -0.015", "Ti -0.169 2.321 -0.254", "O -0.769 2.857 -1.904", "O -1.337 2.713 1.054", "O -0.060 0.497 -0.152", "Ti -1.341 -0.874 0.549", "O -0.433 -2.032 1.325", "O -1.082 -1.530 -1.556", "O -1.982 0.302 1.914", "F -3.025 -1.602 0.179", "O 2.021 -0.486 -0.919", "O 1.953 -2.735 0.317", "H 1.855 3.337 0.838", "H -1.695 2.790 -2.185", "H -1.676 1.882 1.513", "H 1.085 -2.562 0.774", "H -1.439 -2.405 -1.780", "H -1.719 0.128 2.830", "H -0.189 -1.497 -1.937", "H 2.767 0.068 -0.634", "H 1.035 0.004 -0.552", "H 2.099 -1.384 -0.430", "H 2.607 -2.839 1.025"]}, "run_times": ["search by a learned potential (OrbMol-v2) plus a model of solvation, 6 runs (8 to 23 atoms): 65 to 1,544 s each on 16 vCPUs (AMD EPYC, Intel Xeon).", "convergence of saddles, with the descents to their ends, by B3LYP-D4 in C-PCM water, in PySCF, 11 runs (23 atoms): 426 to 1,435 s each on 8 vCPUs (AMD EPYC, Intel Xeon).", "relaxation of the lowest candidates by B3LYP-D4 in C-PCM water, in PySCF, 10 runs (15 to 23 atoms): 213 to 763 s each on 8 vCPUs (AMD EPYC, Intel Xeon).", "vibrations by B3LYP-D4 in C-PCM water, in PySCF, 11 runs (15 to 23 atoms): 313 to 1,444 s each on 16 vCPUs (AMD EPYC, Intel Xeon).", "def2-TZVPD single points in PySCF, in four functionals in SMD water, and in ωB97M-V also in C-PCM and a vacuum, 25 runs (2 to 23 atoms): 11 to 2,044 s each on 4 vCPUs (AMD EPYC, Intel Xeon).", "relaxation of the lowest candidates by B3LYP-D4 in C-PCM water, in PySCF, 4 runs (2 to 9 atoms): 12 to 163 s each on 4 vCPUs (AMD EPYC).", "vibrations by B3LYP-D4 in C-PCM water, in PySCF, 4 runs (2 to 9 atoms): 7 to 149 s each on 4 vCPUs (AMD EPYC).", "search by a learned potential (OrbMol-v2) plus a model of solvation, 3 runs (2 to 9 atoms): 11 to 205 s each on 4 vCPUs (AMD EPYC, Intel Xeon).", "ωB97M-V/def2-QZVPPD single point in SMD water, in PySCF, 7 runs (23 atoms): 289 to 371 s each on 16 vCPUs (AMD EPYC, Intel Xeon).", "ωB97M-V/def2-QZVPPD single point in SMD water, in PySCF (15 atoms): 283 s on 8 vCPUs (AMD EPYC).", "ωB97M-V/def2-QZVPPD single point in SMD water, in PySCF (8 atoms): 27 s on 4 vCPUs (AMD EPYC)."]}